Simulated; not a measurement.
{"formula": "BiAs2S4", "space_group": "P1", "property": "Seebeck coefficient against doping and temperature", "of": {"carriers": "holes"}, "method": {"name": "Boltzmann equation at a constant relaxation time, on HSE06's bands with spin–orbit coupling, as our own script fitted them to its levels and r²SCAN's", "program": "The DFT code and BoltzTraP2 26.3.1", "known_error": "In our only tests with gaps over 1 eV in r²SCAN, on three oxides and TiCoSb, whose gaps reach 2.2 eV, it fell short of all 14 measured coefficients, typically by a third."}, "notes": ["BoltzTraP2 interpolated the bands from 592 k-points that symmetry leaves distinct, and misses further points near the edges by about 1 meV.", "Each mass is that of one parabolic band with as many holes and the same conductivity or Seebeck coefficient.", "The values without an axis are for grains of all orientations side by side. In so low a symmetry the axes are the conductivity's principal ones, which are found anew at each doping and temperature.", "While one sign of carrier conducts, the coefficient depends on how the relaxation time changes with energy, and not on its length. The second set of values has scattering in proportion to the density of states, which in doped crystals missed measurements by more, nearly always falling short, and sometimes had the wrong sign.", "The highest power factor is sought among the dopings of 10¹⁷ to 10²¹ per cm³ that give the coefficient the carriers' own sign, and leave the Fermi level within 0.5 eV of the gap.", "Doping only moves the Fermi level in the static crystal's bands, which is crude at 10²¹ per cm³. Phonon drag and polarons are left out, and whether the crystal can be so doped or so heated isn't calculated.", "The remaining notes are on the crystal's structure and ground state.", "Without spin–orbit coupling, the gap in r²SCAN+rVV10 of a compound of Pb, Bi or Po can be far wider than the real one, as it is in PbTe and Bi₂Te₃.", "With spin–orbit coupling a gap in r²SCAN+rVV10 is usually too narrow, so it needn't be nearer the real one than the gap without."], "values": {"net_doping_per_cm3": [1e+18, 1e+19, 1e+20, 1e+21], "seebeck_coefficient_microvolt_per_K": {"300 K": [532, 338, 169, 59], "600 K": [650, 453, 262, 95], "900 K": [696, 506, 310, 124]}, "seebeck_coefficient_with_scattering_by_density_of_states_microvolt_per_K": {"300 K": [431, 239, 86, -10], "600 K": [554, 357, 170, 22], "900 K": [614, 425, 231, 60]}, "seebeck_coefficient_by_axis_microvolt_per_K": {"best conducting": {"300 K": [530, 336, 167, 58], "600 K": [649, 451, 260, 95], "900 K": [699, 506, 310, 126]}, "second": {"300 K": [536, 342, 168, 48], "600 K": [644, 446, 254, 83], "900 K": [688, 497, 301, 113]}, "third": {"300 K": [528, 335, 177, 78], "600 K": [665, 467, 278, 111], "900 K": [702, 520, 324, 138]}}, "conductivity_over_relaxation_time_1e18_per_ohm_m_s": {"300 K": [0.025, 0.25, 2.2, 14], "600 K": [0.017, 0.17, 1.6, 11], "900 K": [0.012, 0.12, 1.1, 8.6]}, "conductivity_over_relaxation_time_by_axis_1e18_per_ohm_m_s": {"best conducting": {"300 K": [0.034, 0.33, 3.0, 18], "600 K": [0.023, 0.22, 2.1, 14], "900 K": [0.016, 0.16, 1.5, 11]}, "second": {"300 K": [0.027, 0.27, 2.5, 15], "600 K": [0.018, 0.18, 1.7, 11], "900 K": [0.012, 0.12, 1.2, 8.4]}, "third": {"300 K": [0.014, 0.14, 1.2, 9.2], "600 K": [0.01, 0.1, 0.98, 7.5], "900 K": [0.0078, 0.077, 0.75, 6.0]}}, "undoped_seebeck_coefficient_microvolt_per_K": {"900 K": -161}, "undoped_seebeck_coefficient_with_scattering_by_density_of_states_microvolt_per_K": {"900 K": -220}, "undoped_seebeck_coefficient_by_axis_microvolt_per_K": {"best conducting": {"900 K": -408}, "second": {"900 K": -120}, "third": {"900 K": 371}}, "undoped_conductivity_over_relaxation_time_1e18_per_ohm_m_s": {"900 K": 0.0016}, "undoped_conductivity_over_relaxation_time_by_axis_1e18_per_ohm_m_s": {"best conducting": {"900 K": 0.0023}, "second": {"900 K": 0.0015}, "third": {"900 K": 0.00095}}, "undoped_carriers_of_each_sign_per_cm3": {"900 K": 5.5e+16}, "fermi_level_below_the_valence_band_top_eV": {"300 K": [-0.09, -0.03, 0.05, 0.18], "600 K": [-0.26, -0.14, -0.01, 0.15], "900 K": [-0.46, -0.28, -0.1, 0.11]}, "conductivity_mass_in_electron_masses": {"300 K": [1.1, 1.1, 1.3, 2.0], "600 K": [1.7, 1.7, 1.8, 2.6], "900 K": [2.4, 2.4, 2.5, 3.3]}, "seebeck_mass_in_electron_masses": {"300 K": [1.3, 1.4, 1.6, 2.0], "600 K": [1.7, 1.7, 1.7, 1.7], "900 K": [1.7, 1.7, 1.7, 1.6]}, "highest_power_factor_over_relaxation_time_1e10_W_per_m_K2_s": {"300 K": 6.9, "600 K": 14, "900 K": 16}, "doping_at_that_power_factor_per_cm3": {"300 K": 3e+20, "600 K": 3e+20, "900 K": 4e+20}, "seebeck_coefficient_at_that_power_factor_microvolt_per_K": {"300 K": 116, "600 K": 169, "900 K": 187}, "gap_of_these_bands_eV": 1.36}, "structure": {"cell": {"a": 7.033, "b": 7.358, "c": 7.817, "alpha": 98.87, "beta": 109.88, "gamma": 108.39}, "sites": [["Bi", "1a", 0, 0, 0], ["Bi", "1a", 0.2053, 0.4585, 0.7309], ["As", "1a", 0.1472, 0.7736, 0.4078], ["As", "1a", 0.626, 0.3143, 0.3332], ["As", "1a", 0.6443, 0.2437, 0.8476], ["As", "1a", 0.6498, 0.6596, 0.4596], ["S", "1a", 0.2532, 0.7986, 0.1764], ["S", "1a", 0.3595, 0.2219, 0.5792], ["S", "1a", 0.3915, 0.2979, 0.0425], ["S", "1a", 0.5547, 0.9369, 0.8821], ["S", "1a", 0.8205, 0.8031, 0.2839], ["S", "1a", 0.863, 0.1572, 0.693], ["S", "1a", 0.9212, 0.6924, 0.7318], ["S", "1a", 0.9773, 0.4051, 0.3378]], "relaxed_in": "r²SCAN+rVV10", "starting_structure": "a calculated one from the Alexandria database"}, "ground_state": {"method": "r²SCAN+rVV10", "program": "dft", "energy_above_hull_meV_per_atom": 90, "magnetic_order": "none"}, "notes_on_the_results": {"notes": ["The bands are r²SCAN's, corrected by a fit to HSE06's own levels at 40 k-points. Near the edges the fit misses a point that is left out of it by about 6 meV, on average.", "The bands have a gap of 1.36 eV, against a gap of 1.04 eV in r²SCAN with spin–orbit coupling.", "Within 0.3 eV of their top, the valence bands have maxima at a point near k = (0.02, −0.45, 0.32) (2 valleys, in one spin–orbit branch) and at the zone-boundary point k = (0, 0.5, −0.5) (one valley, in one spin–orbit branch, 0.04 eV lower). Here k is in the reciprocal axes of the conventional cell. Valleys with a barrier of under 15 meV between them count as one. Where the coupling parts the spins, a valley that is named for a point may lie beside it.", "The undoped values hang on the gap, and the coefficient above all on the assumption that electrons and holes have the same relaxation time. At 900 K they hold only for a perfect crystal, since a real one's defects can outnumber so few carriers. At 300 and 600 K the gap is too wide for the sums to give them."]}, "run_times": {"this_property": ["r²SCAN single point (14 atoms, 36 k-points): 15 s on 4 vCPUs (AMD EPYC).", "r²SCAN single point (14 atoms, 120 k-points): 14 s on 16 vCPUs (AMD EPYC).", "r²SCAN single point with band energies, 3 runs (14 atoms, 36 k-points): from 13 s (bands at 45 k-points) to 21 s (bands at 141 k-points) on 16 vCPUs (AMD EPYC), summing to 49 s.", "r²SCAN single point with band energies (14 atoms, 36 k-points, bands at 15 k-points): 21 s on 4 vCPUs (AMD EPYC).", "r²SCAN+SOC single point with band energies, 10 runs (14 atoms, 36 k-points): from 16 s (bands at 12 k-points) to 78 s (bands at 90 k-points) on 16 vCPUs (AMD EPYC), summing to 8.4 min.", "Gaussian-process model of a hybrid's correction to the bands, 3 runs: 8 s each on 4 vCPUs (Intel Xeon), summing to 24 s.", "HSE06+SOC single point with band energies, 3 runs (14 atoms, 18 k-points, light settings): from 1.7 min (bands at 12 k-points) to 2.0 min (bands at 9 k-points) on 32 vCPUs (AMD EPYC), summing to 5.6 min.", "BoltzTraP2, band interpolation and Boltzmann transport (14 atoms, 18 bands, 592 irreducible k-points): 10 s on 4 vCPUs (Intel Xeon).", "BoltzTraP2, band interpolation and search for valleys (14 atoms, 18 bands, 592 irreducible k-points): 7 s on 4 vCPUs (Intel Xeon).", "Together these used 5.6 vCPU-hours."]}}